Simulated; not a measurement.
{"formula": "SrRhAsO6", "space_group": "P312", "property": "Bader charges", "method": {"name": "r²SCAN, with Bader's analysis of the density", "program": "our DFT code", "known_error": "In our tests on over 100 crystals, our DFT code's and VASP's mean charges of an element differed by 0.01 e in the median, and by about 0.3 e at most, in perchlorates, where our DFT code's match a calculation with all the electrons."}, "notes": ["A Bader charge is not an oxidation state: in a salt it's usually smaller, and in an alloy it also counts how the atoms share the space.", "Our own script averages the atoms' charges, and gives any maximum of the density on a bond between two like atoms of a non-metal or metalloid to those atoms.", "The remaining notes are on the crystal's structure and ground state.", "r²SCAN can choose the wrong magnetic order, or give one to a crystal that really has none."], "caution": "The crystal's structure or ground state is in some doubt; see the notes after the results.", "structure": {"cell": {"a": 5.034, "c": 5.398}, "sites": [["Sr", "1a", 0, 0, 0], ["Rh", "1d", "1/3", "2/3", 0.5], ["As", "1f", "2/3", "1/3", 0.5], ["O", "6l", 0.3897, 0.0164, 0.3043]], "relaxed_in": "r²SCAN", "starting_structure": "a calculated one from the Alexandria database"}, "values": {"mean_charges_e": {"Sr": 1.72, "Rh": 1.84, "As": 2.84, "O": -1.07}, "mean_basin_volumes_Å3": {"Sr": 17.6, "Rh": 10.4, "As": 6.0, "O": 14.1}}, "ground_state": {"method": "r²SCAN", "program": "our DFT code", "energy_above_hull_meV_per_atom": 89, "magnetic_order": "antiferromagnetic"}, "notes_on_the_results": {"notes": ["The remaining notes are on the crystal's structure and ground state.", "Without a U, the gap in r²SCAN of a compound with moments on an open d shell can be several times too narrow.", "The ground state leaves out spin–orbit coupling, which is strong on Rh, and can change or remove the moments, and with them the order and any gap."]}, "run_times": {"this_property": ["Our DFT code, r²SCAN single point with Bader charges (18 atoms, 256 k-points, spin-polarised): 21 s on 16 vCPUs (AMD EPYC)."]}}